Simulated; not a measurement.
{"formula": "RbNdTe2", "space_group": "R-3m", "property": "large polarons", "method": {"name": "r²SCAN+rVV10, by Fröhlich's model and Feynman's solution of it, from the band masses, the Born charges and the vibrations at Γ, with the response to a field in r²SCAN", "program": "our DFT code", "known_error": "In our tests on six simple semiconductors and halides, the electrons' coupling lay within 20% of the value that follows from measurements in five (listed by Devreese, arXiv:cond-mat/0004497) and was half of it in CuCl (whose measured phonon we took from memory), and holes, edges of d or f bands and compounds of Pb, Bi or Po weren't tested; none of those tests used our PAW files with 4f in the core."}, "notes": ["Spin–orbit coupling is left out. Where an edge is made of the levels of Te, other than s levels, it can change that carrier's mass severalfold, and the other values change with the mass.", "With 4f held in the core, the band edges are those of the other electrons, and the real crystal may have a 4f level between them.", "Masses are in electron masses, at the polar phonons' energy from each band edge, and α is the Fröhlich coupling. The model leaves out short-range forces, which can trap a carrier whatever its α.", "Here k is in the reciprocal vectors of the cell that is given.", "The remaining notes are on the crystal's structure and ground state.", "Nd is calculated as trivalent, with its 4f electrons held in the core, so their moment and levels are left out. Its PAW file is pslibrary's, regenerated with an added f projector that was set by agreement with VASP.", "The gap in r²SCAN+rVV10 is typically 20 to 30% too narrow, by our tests.", "With spin–orbit coupling a gap in r²SCAN+rVV10 is usually too narrow, so it needn't be nearer the real one than the gap without.", "The ground state's values with spin–orbit coupling are our DFT code's without it, plus the changes that VASP finds in r²SCAN, since our DFT code can't add it with our PAW files that hold 4f electrons in the core."], "caution": "The crystal's structure or ground state is in some doubt; see the notes after the results.", "values": {"electron_frohlich_coupling": 1.72, "electron_polaron_binding_meV": 33, "electron_polaron_mass_m_e": 0.69, "hole_frohlich_coupling": 1.69, "hole_polaron_binding_meV": 32, "hole_polaron_mass_m_e": 0.68, "mean_longitudinal_polar_phonon_meV": 19}, "structure": {"cell": {"a": 4.608, "c": 25.35}, "sites": [["Rb", "3a", 0, 0, 0], ["Nd", "3b", 0, 0, 0.5], ["Te", "6c", 0, 0, 0.2361]], "relaxed_in": "r²SCAN+rVV10", "starting_structure": "a measured one from the Crystallography Open Database"}, "ground_state": {"method": "r²SCAN+rVV10", "program": "our DFT code", "energy_above_hull_meV_per_atom": 0, "magnetic_order_without_4f_moments": "none"}, "notes_on_the_results": {"notes": ["ε∞ is 5.95 and ε₀ is 12.5, and 1/ε∞ − 1/ε₀, as a mean over directions, is 0.0865. The longitudinal polar modes that screen most lie between 16 and 20 meV.", "Electrons, at the zone-boundary point k = (0, 0.5, 1): the conductivity mass is 0.47, and α uses ⟨√m⟩² = 0.54. Summed over the polar modes, α is 1.72, and with a mean phonon of 19 meV the length √(ħ/2mω) is 19.5 Å. The polaron is bound by 32.7 meV, and its mass is 0.69. With the band's anisotropy, the coupling is taken to add to the polaron's mass as α = 2.02 would in a round band. By direction and band, the masses run from about 0.26 to 1.8 or more, so one mass stands for them only roughly.", "Holes, at Γ: the conductivity mass is 0.47, and α uses ⟨√m⟩² = 0.52, over 2 bands. Summed over the polar modes, α is 1.69, and with a mean phonon of 19 meV the length √(ħ/2mω) is 19.9 Å. The polaron is bound by 32.0 meV, and its mass is 0.68. With the band's anisotropy, the coupling is taken to add to the polaron's mass as α = 1.93 would in a round band. The bands' mixing, which is left out, would make the polaron heavier. By direction and band, the masses run from about 0.17 to 2.2 or more, so one mass stands for them only roughly.", "The remaining notes are on the crystal's structure and ground state.", "The ground state's band edges weren't searched for again with spin–orbit coupling, so its gap with that may be too wide."]}, "run_times": {"this_property": ["Our DFT code, r²SCAN+rVV10 finite-difference Γ-point phonons with their ground state (4 atoms, 108 k-points): 48 s on 16 vCPUs (AMD EPYC).", "Our DFT code, r²SCAN DFPT permittivity and Born charges with their ground state (4 atoms, 108 k-points, 864-point k-mesh for the field's response in a reduced basis, 1,176-point k-mesh for the sum of the electric susceptibility): 4.4 min on 4 vCPUs (AMD EPYC).", "Our DFT code, r²SCAN+rVV10 single point with band energies, 2 runs (4 atoms, 64 k-points): 9 s (bands at 56 k-points) and 10 s (bands at 98 k-points) on 4 vCPUs (Intel Xeon).", "Together these used 32 vCPU-minutes."]}}